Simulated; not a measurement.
{"formula": "MgMnP2O7", "space_group": "P-1", "property": "effective masses", "method": {"name": "r²SCAN+U without spin–orbit coupling or phonons, as the bare bands' conductivity masses, averaged over each edge's carriers at 300 K", "program": "The DFT code and BoltzTraP2 26.3.1"}, "notes": ["A carrier's mass is the harmonic mean over directions.", "The distance to the next band is the least at one k-point, among the states within 0.1 eV of the edge.", "The moments are held in their order, which a real crystal may have lost at 300 K. Another order, even of nearly the same energy, can halve or double a heavy mass.", "Values are capped at 50 mₑ. A heavier mass is only rough, and the interpolation's noise can make it far too light.", "These masses can depend strongly on the U, and with the same U two codes differed by a quarter in one of our tests. Real carriers in such a crystal may hop as small polarons, which are left out.", "The remaining notes are on the crystal's structure and ground state.", "In our tests on oxides of divalent Mn or Ni, the gap in r²SCAN with a U was mostly too narrow, by up to 1.8 eV.", "r²SCAN+U can choose the wrong magnetic order, or give one to a crystal that really has none."], "caution": "Some of these results are doubtful; see the notes after them.", "structure": {"cell": {"a": 6.266, "b": 6.639, "c": 6.914, "alpha": 78.69, "beta": 63.72, "gamma": 80.48}, "sites": [["Mg", "2i", 0.2, 0.16, 0.3731], ["Mn", "2i", 0.3919, 0.3124, 0.723], ["P", "2i", 0.1413, 0.6336, 0.1965], ["P", "2i", 0.2617, 0.8255, 0.7443], ["O", "2i", 0.0866, 0.7574, 0.9916], ["O", "2i", 0.0961, 0.927, 0.6386], ["O", "2i", 0.1097, 0.3405, 0.6188], ["O", "2i", 0.2221, 0.4129, 0.1513], ["O", "2i", 0.3162, 0.7509, 0.2134], ["O", "2i", 0.4054, 0.6353, 0.6445], ["O", "2i", 0.4355, 0.9689, 0.7343]], "relaxed_in": "r²SCAN+U (U = 1.7 eV on Mn)", "starting_structure": "a calculated one from the Materials Project"}, "values": {"electron_mass_mₑ": 0.53, "electron_masses_by_direction_mₑ": {"at 21° from [11−1]": 0.5, "at 15° from [011]": 0.52, "at 10° from [1−11]": 0.56}, "electron_density_of_states_mass_mₑ": 0.52, "effective_density_of_conduction_states_at_300_K_per_cm3": 9.4e+18, "distance_to_the_next_conduction_band_of_its_spin_eV": 0.64, "hole_mass_mₑ": 27, "hole_masses_by_direction_mₑ": {"at 11° from [1−10]": 18, "at 10° from [110]": 22, "at 9° from the normal to the ab plane": "over 50"}, "hole_density_of_states_mass_mₑ": 18, "effective_density_of_valence_states_at_300_K_per_cm3": 2e+21, "distance_to_the_next_valence_band_of_its_spin_eV": 0.0}, "ground_state": {"method": "r²SCAN+U", "program": "dft", "energy_above_hull_meV_per_atom": 40, "magnetic_order": "antiferromagnetic"}, "notes_on_the_results": {"notes": ["Holes: 18.3 mₑ at 11° from [1−10], 21.5 at 10° from [110] and 100 at 9° from the normal to the ab plane, with a harmonic mean of 27.1. Their density-of-states mass, with all bands and valleys, is 18.2 mₑ. At the edge's own wavevector, the next band of its spin lies 0.06 eV lower. Among the states within 0.1 eV of the edge, that vertical distance falls to zero.", "The magnetic cell is twice as large as the crystal's primitive cell. That folds the bands, so the next band can be the same one, brought from another wavevector.", "The remaining notes are on the crystal's structure and ground state.", "The crystal lies 40 meV per atom above another structure of this formula, one from the Materials Project in space group C2."], "on_the_method": {"known_error": "We have no test on magnets or on bands as narrow as its holes', whose masses depend strongly on the functional and the U, and whose real carriers often hop as small polarons."}}, "run_times": {"this_property": ["r²SCAN+U single point with band energies, 6 runs (44 atoms, 90 k-points, spin-polarised): from 47 s (bands at 1 k-point) to 4.0 min (bands at 320 k-points) on 16 vCPUs (AMD EPYC), summing to 14 min.", "BoltzTraP2, band interpolation and Boltzmann transport (44 atoms, 6 bands, 460 irreducible k-points): 6 s on 4 vCPUs (AMD EPYC).", "Together these used 3.6 vCPU-hours."]}}